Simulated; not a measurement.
{"formula": "SrCuSb", "space_group": "P6_3/mmc", "property": "Seebeck coefficient against doping and temperature", "of": {"carriers": "holes"}, "method": {"name": "Boltzmann equation at a constant relaxation time, on HSE06's bands with spin–orbit coupling, as our own script fitted them to its levels and r²SCAN's", "program": "The DFT code and BoltzTraP2 26.3.1", "known_error": "In our tests on five undoped semimetals at 300 K, it had the wrong sign in two, and missed the measured coefficients by 8 to 79 μV/K, while it gave another, Fe₂VAl, a false gap of about 1 eV. In later tests with the DFT code on ScAs and WSi₂, whose bands overlap by over 1 eV, it had the right signs, and missed their small coefficients by up to 7 μV/K. In our tests on 16 doped crystals with gaps under 1 eV in r²SCAN, it missed 66 measured coefficients by 20 μV/K in the median, and nine in ten by under 70."}, "notes": ["BoltzTraP2 interpolated the bands from 210 k-points that symmetry leaves distinct, and misses further points near the edges by about 1 meV.", "The undoped values hang on the gap, and the coefficient above all on the assumption that electrons and holes have the same relaxation time.", "Each mass is that of one parabolic band with as many holes and the same conductivity or Seebeck coefficient. Those are of the holes alone, and count the undoped crystal's own among them.", "The values without an axis are for grains of all orientations side by side.", "While one sign of carrier conducts, the coefficient depends on how the relaxation time changes with energy, and not on its length. The second set of values has scattering in proportion to the density of states, which in doped crystals missed measurements by more, nearly always falling short, and sometimes had the wrong sign.", "Doping only moves the Fermi level in the static crystal's bands, which is crude at 10²¹ per cm³. Phonon drag and polarons are left out, and whether the crystal can be so doped or so heated isn't calculated."], "caution": "Some of these results are doubtful; see the notes after them.", "structure": {"cell": {"a": 4.494, "c": 8.806}, "sites": [["Sr", "2a", 0, 0, 0], ["Cu", "2c", "1/3", "2/3", 0.25], ["Sb", "2d", "1/3", "2/3", 0.75]], "relaxed_in": "r²SCAN+rVV10", "starting_structure": "a calculated one from the Materials Project"}, "values": {"net_doping_per_cm3": [1e+18, 1e+19, 1e+20, 1e+21], "seebeck_coefficient_microvolt_per_K": {"300 K": [253, 98, 38, null], "600 K": [113, 149, 75, null], "900 K": [63, 99, 109, null]}, "seebeck_coefficient_with_scattering_by_density_of_states_microvolt_per_K": {"300 K": [203, 56, 0, null], "600 K": [168, 104, 11, null], "900 K": [118, 102, 28, null]}, "seebeck_coefficient_by_axis_microvolt_per_K": {"a": {"300 K": [253, 97, 38, null], "600 K": [123, 149, 75, null], "900 K": [72, 105, 109, null]}, "c": {"300 K": [251, 103, 40, null], "600 K": [34, 142, 78, null], "900 K": [-9, 51, 108, null]}}, "conductivity_over_relaxation_time_1e18_per_ohm_m_s": {"300 K": [0.21, 1.8, 12, null], "600 K": [0.89, 1.8, 12, null], "900 K": [2.8, 3.3, 11, null]}, "conductivity_over_relaxation_time_by_axis_1e18_per_ohm_m_s": {"a": {"300 K": [0.29, 2.5, 16, null], "600 K": [1.2, 2.5, 16, null], "900 K": [3.8, 4.4, 15, null]}, "c": {"300 K": [0.056, 0.51, 3.7, null], "600 K": [0.28, 0.54, 3.7, null], "900 K": [0.96, 1.1, 3.6, null]}}, "undoped_seebeck_coefficient_microvolt_per_K": {"300 K": 235, "600 K": 95, "900 K": 58}, "undoped_seebeck_coefficient_with_scattering_by_density_of_states_microvolt_per_K": {"300 K": 359, "600 K": 176, "900 K": 120}, "undoped_seebeck_coefficient_by_axis_microvolt_per_K": {"a": {"300 K": 258, "600 K": 107, "900 K": 68}, "c": {"300 K": 50, "600 K": 3, "900 K": -17}}, "undoped_conductivity_over_relaxation_time_1e18_per_ohm_m_s": {"300 K": 0.036, "600 K": 0.83, "900 K": 2.8}, "undoped_conductivity_over_relaxation_time_by_axis_1e18_per_ohm_m_s": {"a": {"300 K": 0.048, "600 K": 1.1, "900 K": 3.7}, "c": {"300 K": 0.012, "600 K": 0.27, "900 K": 0.96}}, "undoped_carriers_of_each_sign_per_cm3": {"300 K": 1.5e+17, "600 K": 3.9e+18, "900 K": 1.6e+19}, "fermi_level_below_the_valence_band_top_eV": {"300 K": [-0.01, 0.09, 0.35, null], "600 K": [0.01, 0.07, 0.34, null], "900 K": [0.06, 0.09, 0.31, null]}, "conductivity_mass_in_electron_masses": {"300 K": [0.14, 0.15, 0.24, null], "600 K": [0.16, 0.17, 0.24, null], "900 K": [0.2, 0.2, 0.25, null]}, "seebeck_mass_in_electron_masses": {"300 K": [0.16, 0.16, 0.28, null], "600 K": [0.17, 0.17, 0.28, null], "900 K": [0.2, 0.21, 0.29, null]}, "highest_power_factor_over_relaxation_time_1e10_W_per_m_K2_s": {"300 K": 2.3, "600 K": 8.3, "900 K": 17}, "doping_at_that_power_factor_per_cm3": {"300 K": 2e+20, "600 K": 2e+20, "900 K": 3e+20}, "seebeck_coefficient_at_that_power_factor_microvolt_per_K": {"300 K": 32, "600 K": 59, "900 K": 81}, "with_a_coefficient_of_at_least_100_microvolt_per_K": {"highest_power_factor_over_relaxation_time_1e10_W_per_m_K2_s": {"300 K": 1.9, "600 K": 5.1, "900 K": 15}, "doping_at_that_power_factor_per_cm3": {"300 K": 5e+18, "600 K": 4e+19, "900 K": 1e+20}, "seebeck_coefficient_at_that_power_factor_microvolt_per_K": {"300 K": 138, "600 K": 100, "900 K": 101}}, "gap_of_these_bands_eV": 0.23}, "ground_state": {"method": "r²SCAN+rVV10", "program": "dft", "energy_above_hull_meV_per_atom": 0, "magnetic_order": "none"}, "notes_on_the_results": {"notes": ["The bands are r²SCAN's, corrected by a fit to HSE06's own levels at 44 k-points. Near the edges the fit misses a point that is left out of it by about 6 meV, on average.", "The bands have a gap of 0.23 eV, against an overlap of 0.06 eV in r²SCAN with spin–orbit coupling. HSE06 was made self-consistent on a thin k-mesh, which can widen a narrow gap by about 0.05 eV.", "Within 0.3 eV of their top, the valence bands have maxima at Γ (one valley).", "The undoped crystal's own electrons and holes change the coefficient by 10 μV/K or more up to 10¹⁹ per cm³ at 600 K and up to 10¹⁹ at 900 K, and the second set's often at heavier doping and lower temperature too. Those values hang on the gap, and on giving electrons and holes the same relaxation time.", "A null Seebeck coefficient at one doping is where the Fermi level would lie over 0.5 eV beyond the gap, which wasn't calculated.", "The highest power factor is sought among the dopings of 10¹⁷ to 10²¹ per cm³ that give the coefficient the carriers' own sign, and leave the Fermi level within 0.5 eV of the gap. At 600 and 900 K it is still rising at one of those limits. At 300, 600 and 900 K its coefficient is under 100 μV/K in size, so the carriers' own conduction of heat would leave a poor thermoelectric.", "The remaining notes are on the crystal's structure and ground state.", "In r²SCAN+rVV10, a gap as narrow as this crystal's is often half the real one, or less."]}, "run_times": {"this_property": ["r²SCAN single point, 2 runs (6 atoms): 6 s (75 k-points) and 8 s (405 k-points) on 4 vCPUs (AMD EPYC).", "r²SCAN single point with band energies, 3 runs (6 atoms, 196 k-points): from 8 s (bands at 12 k-points) to 12 s (bands at 77 k-points) on 4 vCPUs (AMD EPYC), summing to 28 s.", "r²SCAN+SOC single point with band energies, 3 runs (6 atoms, 196 k-points): from 12 s (bands at 36 k-points) to 24 s (bands at 124 k-points) on 16 vCPUs (AMD EPYC), summing to 58 s.", "r²SCAN+SOC single point with band energies, 3 runs (6 atoms, 196 k-points): from 18 s (bands at 7 k-points) to 25 s (bands at 8 k-points) on 4 vCPUs (AMD EPYC), summing to 66 s.", "Gaussian-process model of a hybrid's correction to the bands, 3 runs: 1 s each on 4 vCPUs (Intel Xeon), summing to 3 s.", "HSE06+SOC single point with band energies, 2 runs (6 atoms, 32 k-points, light settings): 75 s (bands at 16 k-points) and 78 s (bands at 20 k-points) on 16 vCPUs (AMD EPYC).", "BoltzTraP2, band interpolation and Boltzmann transport (6 atoms, 6 bands, 210 irreducible k-points): 18 s on 4 vCPUs (Intel Xeon).", "BoltzTraP2, band interpolation and search for valleys (6 atoms, 6 bands, 210 irreducible k-points): 13 s on 4 vCPUs (Intel Xeon).", "Together these used 66 vCPU-minutes."]}}